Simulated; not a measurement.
{"formula": "In2VO5", "space_group": "Pna2_1", "property": "dielectric response", "method": {"name": "PBEsol+U (U = 2.4 eV on V) perturbation theory, at 0 K, in its magnetic order", "program": "dft", "known_error": "In our tests of PBEsol on magnetic insulators, nearly all with a U, the electronic permittivity was typically 17% above the measured one (17 crystals, whose mean errors ran from 5 to 40%), and the static one typically 15% off, mostly too high, and at worst by about 43% (19, many measured at room temperature)."}, "notes": ["The indices and the reflectance, at normal incidence, hold well below the gap and above the vibrations, and the polarisability is by Clausius and Mossotti's relation. A single permittivity is a mean over directions, and the single index and the reflectance follow from the mean electronic permittivity. The principal indices are listed lowest first, and the birefringence is their spread.", "Tensors have x along a and y in the plane of a and b, and a Born tensor is that of the atom at its site's listed position, with a row for each direction of the field. An element's sites are numbered in the structure's order.", "The listed frequencies are harmonic, at Γ and transverse, with each degenerate set given once. Stability away from Γ wasn't calculated.", "The static permittivity is for a cell that keeps its shape, so it leaves out any part from a piezoelectric strain.", "The remaining notes are on the crystal's structure and ground state.", "r²SCAN+U can choose the wrong magnetic order, or give one to a crystal that really has none.", "A U can give moments to a compound with one d electron that really has none, as it does the metal SrVO₃, and VO₂, whose ions really pair.", "With a U, an order of the d orbitals can distort a crystal far more than it really does."], "caution": "Some of these results are doubtful; see the notes after them.", "structure": {"cell": {"a": 7.264, "b": 14.917, "c": 3.458}, "sites": [["In", "4a", 0.1, 0.0836, 0], ["In", "4a", 0.1711, 0.7398, 0.0025], ["V", "4a", 0.1078, 0.423, 0.9766], ["O", "4a", 0.0621, 0.1758, 0.5017], ["O", "4a", 0.0686, 0.4531, 0.4974], ["O", "4a", 0.1269, 0.6499, 0.4985], ["O", "4a", 0.1554, 0.9944, 0.4991], ["O", "4a", 0.2395, 0.3224, 0.0089]], "relaxed_in": "r²SCAN+U (U = 1 eV on V)", "starting_structure": "a measured one from the Crystallography Open Database"}, "values": {"static_permittivity": 20.6, "electronic_permittivity": 6.29, "ionic_permittivity": 14.3, "refractive_index": 2.51, "principal_refractive_indices": [2.427, 2.433, 2.655], "birefringence": 0.227, "reflectance_below_the_gap": 0.185, "electronic_polarisability_Å3_per_formula_unit": 14.2, "static_permittivity_tensor": [[22.6, 0, 0], [0, 22.4, 0], [0, 0, 16.8]], "electronic_permittivity_tensor": [[5.89, 0, 0], [0, 5.92, 0], [0, 0, 7.05]], "born_charges_e": [{"site": "In1", "mean": 3.45, "tensor": [[3.43, 0, 0], [0.25, 3.33, -0.01], [0.05, 0, 3.58]]}, {"site": "In2", "mean": 3.58, "tensor": [[3.3, 0.13, 0], [-0.02, 3.83, 0], [-0.01, 0, 3.6]]}, {"site": "V", "mean": 5.24, "tensor": [[5.03, -0.11, 0.45], [-0.1, 4.97, -0.66], [0.05, -0.07, 5.73]]}, {"site": "O1", "mean": -2.25, "tensor": [[-2.4, 0.33, -0.01], [-0.13, -2.28, 0], [0, 0, -2.06]]}, {"site": "O2", "mean": -2.82, "tensor": [[-1.43, 0.38, -0.33], [0.37, -1.81, 0.5], [-0.08, 0.17, -5.22]]}, {"site": "O3", "mean": -2.4, "tensor": [[-2.87, -0.78, 0.01], [-0.51, -2.27, -0.1], [-0.08, -0.11, -2.07]]}, {"site": "O4", "mean": -2.3, "tensor": [[-2.73, 0.58, 0.07], [0.73, -2.19, 0.06], [0.16, -0.03, -1.97]]}, {"site": "O5", "mean": -2.5, "tensor": [[-2.32, 1.36, -0.04], [1.37, -3.58, 0.07], [0.02, -0.02, -1.59]]}], "infrared_active_frequencies_cm-1": [70, 76, 76, 93, 95, 106, 116, 123, 123, 124, 130, 133, 139, 158, 169, 174, 185, 189, 195, 206, 214, 222, 227, 234, 238, 246, 247, 288, 300, 307, 315, 328, 330, 333, 336, 336, 337, 347, 348, 364, 365, 374, 381, 382, 394, 404, 411, 414, 420, 428, 433, 441, 447, 453, 465, 466, 475, 536, 542, 545, 573, 574, 587, 654, 696, 736, 747, 760, 761], "permittivity_that_each_adds": [0.01, 0.0, 0.0, 0.0, 0.01, 0.03, 0.01, 0.55, 0.03, 0.02, 0.0, 0.02, 0.08, 0.2, 0.0, 0.1, 2.77, 1.77, 0.56, 0.0, 0.01, 0.01, 0.01, 0.07, 0.0, 0.01, 0.0, 0.11, 0.06, 0.04, 0.61, 0.15, 0.68, 0.0, 0.78, 0.03, 0.55, 0.41, 0.94, 0.72, 0.12, 0.34, 0.14, 0.12, 0.0, 0.01, 0.12, 0.06, 0.01, 0.03, 0.0, 0.06, 0.0, 0.63, 0.0, 0.05, 0.09, 0.02, 0.0, 0.04, 0.0, 0.05, 0.01, 0.79, 0.19, 0.03, 0.01, 0.0, 0.0], "other_optical_frequencies_cm-1": [70, 88, 101, 128, 142, 146, 179, 227, 250, 261, 306, 311, 348, 350, 384, 389, 398, 445, 470, 502, 553, 599, 654, 769], "highest_polar_longitudinal_frequency_cm-1": 791}, "ground_state": {"method": "r²SCAN+U", "program": "dft", "energy_above_hull_meV_per_atom": 0, "magnetic_order": "ferromagnetic", "kind_of_order_is_decided_in_this_method": false}, "notes_on_the_results": {"notes": ["Perturbation theory here doesn't take r²SCAN+U with spin, so the crystal was relaxed again in PBEsol+U, with a U of 2.4 eV on V. These results are for that crystal, and the structure that is given is the one from which it began. The new cell is 0.2% smaller, and its gap on the k-mesh is 0.44 eV.", "Of the 14.3 that the ions add to the mean permittivity, 2.77 comes from the vibration at 185 cm⁻¹ (kinetic energy 53% O and 40% In) and 1.77 from that at 189 cm⁻¹ (58% O, 25% In and 16% V). The lowest vibration that adds 0.1 or more is at 123 cm⁻¹ (83% In and 12% O), and adds 0.55. The polar vibrations' mean frequency, weighted by what each adds and taken over inverse squares, is 233 cm⁻¹.", "The lowest optical vibration's kinetic energy is 73% In and 17% O, and the highest one's 82% O and 17% V.", "With so narrow a gap the electronic permittivity can be far off.", "The remaining notes are on the crystal's structure and ground state.", "The crystal's relaxation began in space group Pnma with 32 atoms in the primitive cell, and didn't keep that symmetry.", "The magnetic order is undecided, since the lowest states are too close to rank with confidence.", "The gap depends on the order: in r²SCAN+U and on the same k-points, another state, with opposed spins and no net moment, has a gap that is 0.10 eV wider."]}, "run_times": {"this_property": ["PBEsol+U single point, 2 runs (32 atoms, 30 k-points, spin-polarised): 89 to 93 s each on 4 vCPUs (Intel Xeon).", "PBEsol+U single point (32 atoms, 128 k-points, spin-polarised): 38 s on 16 vCPUs (AMD EPYC).", "PBEsol+U search for the lowest filling of the orbitals (32 atoms, 10 k-points, spin-polarised, light settings): 1.9 min on 4 vCPUs (Intel Xeon).", "PBEsol+U relaxation, 2 runs (32 atoms, spin-polarised): 74 s (108 k-points, 2 steps) and 3.3 min (56 k-points, 11 steps) on 16 vCPUs (AMD EPYC).", "PBEsol+U single point with band energies, 2 runs (32 atoms, 108 k-points, spin-polarised): 37 s (bands at 12 k-points) and 1.9 min (bands at 102 k-points) on 16 vCPUs (AMD EPYC).", "PBEsol+U DFPT Γ-point phonons, permittivity and Born charges with their ground state (32 atoms, 72 k-points, 144-point k-mesh for the field's response in a reduced basis, spin-polarised): 36 min on 32 vCPUs (AMD EPYC).", "PBEsol+U DFPT permittivity and Born charges with their ground state (32 atoms, 252 k-points, 1,008-point k-mesh for the field's response in a reduced basis, spin-polarised): 34 min on 32 vCPUs (Intel Xeon).", "Together these used 40 vCPU-hours."]}}